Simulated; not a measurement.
{"formula": "Zr5Ge4", "space_group": "P4_12_12", "property": "a calculation that gave no result", "of": {"calculation": "the Boltzmann equation for a metal", "settings": {"spin-orbit": false, "functional": "PBEsol"}}, "method": {"name": "An attempt at harmonic phonons and their coupling to the electrons by linear response in PBEsol, without spin–orbit coupling, and then at the Boltzmann equation", "program": "dft"}, "caution": "The crystal's structure or ground state is in some doubt; see the notes after the results.", "structure": {"cell": {"a": 7.259, "c": 13.199}, "sites": [["Zr", "4a", 0.1714, 0.1714, 0], ["Zr", "8b", 0.0009, 0.3448, 0.2191], ["Zr", "8b", 0.0017, 0.8462, 0.1231], ["Ge", "8b", 0.0394, 0.3022, 0.8162], ["Ge", "8b", 0.1408, 0.799, 0.9218]], "relaxed_in": "r²SCAN", "starting_structure": "a calculated one from the Materials Project"}, "ground_state": {"method": "r²SCAN", "program": "dft", "energy_above_hull_meV_per_atom": 0, "magnetic_order": "none"}, "notes_on_the_results": {"notes": ["It was stopped before it finished. It's in PBEsol since the DFT code's linear response in r²SCAN could have outlasted the time that we give a run.", "The remaining notes are on the crystal's structure and ground state.", "Learned potentials relaxed some other structures of this formula and put them higher, and DFT didn't calculate them, so one may still be lower."]}, "run_times": {"this_calculation": ["PBEsol single point (36 atoms, 16 k-points): 19 s on 4 vCPUs (AMD EPYC).", "PBEsol single point (36 atoms, 128 k-points): 28 s on 16 vCPUs (AMD EPYC).", "PBEsol relaxation (36 atoms, 75 k-points, 5 steps): 31 s on 16 vCPUs (AMD EPYC).", "PBEsol DFPT electron–phonon coupling with its ground state, Boltzmann resistivity and Eliashberg equations, unfinished (36 atoms, 108 k-points, 4-point q-mesh): 20 h on 60 vCPUs (Intel Xeon).", "Together these used 1200 vCPU-hours."]}}